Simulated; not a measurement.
{"formula": "Tl2Hg2ZrI6", "space_group": "C2/m", "property": "electric field gradients and quadrupole couplings", "method": {"name": "r²SCAN+rVV10", "program": "dft", "known_error": "These runs use's own PAW data, which differ from the ground state's."}, "notes": ["The gradients are for atoms at rest. Vzz is the tensor's principal value of largest size. A coupling is the size of eQVzz/h, for the isotope's tabulated quadrupole moment Q (Stone, IAEA, INDC(NDS)-0833, 2021). A site's number counts its element's sites in the structure's order.", "Spin–orbit coupling is left out, which can move the gradients at and beside Tl, Hg and I. In our tests it moved some heavy elements' by next to nothing, and Bi's in Bi₂Se₃ by over half.", "We haven't compared a gradient at Tl and Hg with measurement, so the known error doesn't cover it.", "The remaining notes are on the crystal's structure and ground state.", "The gap of a halide in r²SCAN+rVV10 is typically 25 to 35% too narrow, by our tests.", "With spin–orbit coupling a gap in r²SCAN+rVV10 is usually too narrow, so it needn't be nearer the real one than the gap without."], "caution": "The crystal's structure or ground state is in some doubt; see the notes after the results.", "structure": {"cell": {"a": 7.51, "b": 15.753, "c": 8.514, "beta": 119.18}, "sites": [["Tl", "4g", 0, 0.3193, 0], ["Hg", "4h", 0, 0.1816, 0.5], ["Zr", "2a", 0, 0, 0], ["I", "4i", 0.212, 0, 0.7955], ["I", "8j", 0.2643, 0.1283, 0.2385]], "relaxed_in": "r²SCAN+rVV10", "starting_structure": "a calculated one from the Alexandria database"}, "values": {"sites": {"Tl": {"Vzz_1e21_V_per_m2": 9.09, "asymmetry": 0.58}, "Hg": {"Vzz_1e21_V_per_m2": 3.71, "asymmetry": 0.72, "Vzz_axis": "at 59° to its shortest bond (to I)", "isotope": "201Hg", "quadrupole_coupling_size_MHz": 34.7, "highest_NQR_line_MHz": 18.8}, "Zr": {"Vzz_1e21_V_per_m2": 0.5, "asymmetry": 0.27, "isotope": "91Zr", "quadrupole_coupling_size_MHz": 2.13, "highest_NQR_line_MHz": 0.631}, "I1": {"Vzz_1e21_V_per_m2": -14.2, "asymmetry": 0.74, "isotope": "127I", "quadrupole_coupling_size_MHz": 236, "highest_NQR_line_MHz": 65.3}, "I2": {"Vzz_1e21_V_per_m2": 15.2, "asymmetry": 0.52, "isotope": "127I", "quadrupole_coupling_size_MHz": 252, "highest_NQR_line_MHz": 72.2}}}, "ground_state": {"method": "r²SCAN+rVV10", "program": "dft", "energy_above_hull_meV_per_atom": 98, "magnetic_order": "none"}, "notes_on_the_results": {"notes": ["The remaining notes are on the crystal's structure and ground state.", "The crystal's relaxation moved far from the starting structure.", "The crystal's strongest bonds, judged by their lengths, formed layers before its relaxation, and now form a three-dimensional network."]}, "run_times": {"this_property": ["r²SCAN+rVV10 single point with electric field gradients (11 atoms, 108 k-points): 78 s on 4 vCPUs (Intel Xeon)."]}}